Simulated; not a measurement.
{"title": "Selective deposition: the packing of a layer of SiMe₂(C₂H₄CF₃)(NMe₂) [(dimethylamino)dimethyl(3,3,3-trifluoropropyl)silane] on amorphous Al₂O₃ with 7.2 OH per nm²", "series": [{"series": "Selective deposition: a layer of SiMe₂(C₂H₄CF₃)(NMe₂) [(dimethylamino)dimethyl(3,3,3-trifluoropropyl)silane] on each surface", "what_changes": "the surface"}, {"series": "Selective deposition: a layer of each inhibitor on amorphous Al₂O₃ with 7.2 OH per nm²", "what_changes": "the inhibitor"}], "layer": "a layer of SiC₅H₁₀F₃ from SiMe₂(C₂H₄CF₃)(NMe₂), held by Si–O and F–Al bonds, in place of some of the face's H", "equation": "SiMe₂(C₂H₄CF₃)(NMe₂) + H* → SiC₅H₁₀F₃* + C₂H₇N", "notation": "A star marks what is bound to the surface.", "method": {"slab": "The slab was cut from a glass that the learned potential PET-MAD-S 1.6 quenched from the melt, and that r²SCAN+rVV10 relaxed to zero stress. Its lower part is held, and carries three split water molecules. That potential placed the water, and annealed the slab, and r²SCAN+rVV10 then chose among several forms. For this record DFT relaxed all but the 52 held atoms of the slab's 111 (Al₃₆H₁₄O₆₁), in a periodic cell of 10.36 by 10.70 Å at 90° (1.11 nm²) that is 30 Å high.", "dft": "Plane-wave PAW DFT in our DFT code, with a cutoff of 570 eV (around which the plane waves fade out), the Γ point alone, Gaussian smearing of 0.01 eV and a dipole correction. Each gas is one molecule in a box, at the same cutoff. Structures were converged on r²SCAN+rVV10's own forces, nearly always to 0.04 eV/Å, and to 0.1 unless a doubt says otherwise, by our optimiser, in which a learned potential only chooses the next point. Each energy is then a single point with a search for lower electronic states, magnetic ones included. The values in HSE06-D3(BJ), optB88-vdW, rev-vdW-DF2 and ωB97M-V are such single points on r²SCAN+rVV10's structures, and not those methods' own minima or saddles. VASP 6.6.1 repeated r²SCAN+rVV10's single points, with its own PAW datasets and a cutoff of 600 eV.", "form": "Its form is the product of a first reaction on the clean face: exchange of its NMe₂ with the face's O–H.", "search": "Molecules were added one at a time, from 261 starts in all, which the potential PET-MAD (PET-MAD-S 1.6, learned from r²SCAN without spin), with D3(BJ) added, relaxed and ranked. In that search each took the lowest site that was left, and the earlier ones kept theirs, though DFT may have preferred other sites at each coverage. The best were also annealed from 450 K with a second learned potential. At each listed coverage DFT took a few steps from the best few of each search, and relaxed the lowest. A lower packing may exist.", "lower_forms": "In r²SCAN+rVV10, a start from the packing of an inhibitor with other tails found the cell with 1 molecule 0.08 eV lower and the cell with 3 molecules 0.17 eV lower. DFT relaxed each such form, in which molecules or protons have moved, and perhaps some of the face's own atoms and bonds. The energies below are the lowest forms', but the structures, their other properties and the run times are the first search's. r²SCAN+rVV10 in VASP wasn't run on all those forms, so some energies lack it."}, "known_errors": ["This method's transition states missed our check against measurements: r²SCAN+rVV10 put 18 of 19, mostly of small molecules on silicon and metals, lower against the gas than experiments do, and was off by 0.38 eV on average (76% of their mean size, or 3.7 decades in a rate at 250 °C), and rev-vdW-DF2 by 0.30 eV (59%). A second check judged r²SCAN+rVV10's mean errors by pass marks that we fixed beforehand. Its measurements are mostly of small molecules, and its desorptions mostly of weakly bound ones, near 200 K. The 55 free-energy barriers to desorption from metals were 22% off, mostly too high, which passes, but is no better than guessing one value for all (rev-vdW-DF2 was 30% off, mostly too low, and misses). Without Au and Ag r²SCAN+rVV10's error is 32%, which would miss. The 31 on bare oxides and graphite were 18% off, which passes (rev-vdW-DF2 was 29% off, and misses). The 20 prefactors of desorption were 1.5 decades off, mostly too high, which only just passes, but is no better than guessing one value for all. The 16 free-energy barriers to a first reaction on metals were 26% off, mostly too low, which misses (rev-vdW-DF2 was 26% off, mostly too low, and misses). The 14 free-energy barriers to a layer's decomposition on metals were 51% off, mostly too high, which misses, and is no better than guessing one value for all (rev-vdW-DF2 was 50% off, and misses). The worst was four times too high, in a perfect layer that left its fragments no free site, and 3 more layers gave no value. The 10 chances that a precursor reacts at a collision were 4.2 decades off, too high in 8, which misses, and is no better than guessing one value for all (rev-vdW-DF2 was 4.0 decades off, too high in 8, and misses). About half of those references are our estimates from the dose that saturates a face, whereas the calculation is for its best site. The 12 chances that H₂ or CH₄ reacts at a collision with a metal were 1.6 decades off, too high in 12, which passes (rev-vdW-DF2 was 1.0 decades off, too high in 10, and passes). The 43 full layers' densities were 27% off, which misses. On metals the outcome was right for 42 of 43 molecules that react on heating, and 18 of 27 that leave whole, which misses. Another 5 of its slowest cases hadn't ended. No rate was checked for a precursor of Mo, Ru or Hf, on a native oxide, or for any precursor on a layer.", "Of 30 random early layers that were searched again, twice as hard and from another seed, 28 (nine on conductors) were compared in r²SCAN+rVV10, as the other two had since been given another form. The full layer's count changed in 10 (36%), by one molecule in seven and by two in three, so its density is rough. At the same coverage the mean energy of adding moved by 0.05 eV on average (4% of its mean size), either way. The first molecule's moved by over 0.1 eV in five, and by 0.69 eV (32%) at most.", "This is one patch of 1.1 nm² of one glass, whose sites differ from each other and from other patches'.", "Every molecule takes one form, that of the first on the clean face, and counts only if it lies about as close to the face as that. Later reactions, such as further bonds to the face or cross-links, are left out, as are the barriers to adding each molecule. The cell holds a whole number of molecules, so the density comes in steps of 0.90 per nm². A real layer has disorder and gaps that so small a cell can't show.", "Energies are electronic ones, extrapolated to no smearing, with no zero-point, thermal or entropy terms and no spin–orbit coupling. They hold for this slab and coverage, and the slab's size wasn't varied for this case.", "These are calculated steps on ideal slabs, and no forecast of whether or where a film grows, even where the methods agree. A rule that we built on such steps called 22 of 50 published cases of selective deposition rightly (44%), where always saying “no selectivity” gets 25.", "The Al₂O₃ slab isn't in its lowest form. The values here count from the slab as it was prepared, unless they say otherwise."], "coverages": {"about": "An energy of adding is the equation's, for each molecule that was added since the row before, and is negative where that is favourable. Heights are those of each molecule's top atom above the clean face's four highest heavy atoms. The hidden share and the widest opening (a circle's diameter) are of the molecules' van der Waals spheres, seen from straight above. The spacing is the mean distance to the nearest molecule's foot. Charges are Bader's, for each molecule's largest fragment. All but the energies are r²SCAN+rVV10's.", "in_order": [{"molecules": 0, "per_nm2": 0.0, "protons_on_the_face": {"O–H": 8}, "dipole_e_Å": -0.24, "levels_from_the_vacuum_eV": {"highest_filled": -6.73, "lowest_empty": -2.13}}, {"molecules": 1, "per_nm2": 0.9, "energy_of_adding_eV": {"r²SCAN+rVV10": -1.4, "rev-vdW-DF2": -1.26, "optB88-vdW": -1.48, "HSE06-D3(BJ)": -1.44, "ωB97M-V": -1.42}, "bonds_to_the_face": {"Si–O": {"for_each_molecule": 1.0, "mean_Å": 1.64}, "F–Al": {"for_each_molecule": 1.0, "mean_Å": 2.36}}, "heights_Å": [3.6], "spacing_Å": 10.4, "hidden_share": 0.43, "widest_opening_Å": 5.9, "charge_e": 0.81, "protons_on_the_face": {"O–H": 7}, "dipole_e_Å": -0.09, "levels_from_the_vacuum_eV": {"highest_filled": -6.52, "lowest_empty": -1.88}}, {"molecules": 2, "is": "the full layer", "bonds_to_the_face": {"Si–O": {"for_each_molecule": 1.0, "mean_Å": 1.61}, "F–Al": {"for_each_molecule": 0.5, "mean_Å": 2.29}}, "heights_Å": [3.8, 4.1], "spacing_Å": 6.1, "hidden_share": 0.83, "charge_e": 0.81, "protons_on_the_face": {"O–H": 6}, "dipole_e_Å": -0.11, "levels_from_the_vacuum_eV": {"highest_filled": -6.48, "lowest_empty": -1.91}}, {"molecules": 3, "per_nm2": 2.7, "is": "one more than the full layer", "bonds_to_the_face": {"Si–O": {"for_each_molecule": 1.0, "mean_Å": 1.64}}, "heights_Å": [4.7, 5.9, 6.3], "spacing_Å": 4.9, "hidden_share": 0.9, "widest_opening_Å": 2.0, "charge_e": 0.83, "protons_on_the_face": {"O–H": 5}, "dipole_e_Å": -1.0, "levels_from_the_vacuum_eV": {"highest_filled": -7.63, "lowest_empty": -3.35}}]}, "full_layer": {"criterion": "By our own criterion the layer is full once further molecules would each gain over 0.6 eV less than the first, on average. That includes 0.1 eV, as its first molecule lies deeper than in the separate calculation on the clean face. The rest is the least limit that we use.", "count_by_each_method_among_the_listed_coverages": {"r²SCAN+rVV10": 3, "rev-vdW-DF2": 3, "optB88-vdW": 3, "HSE06-D3(BJ)": 3, "ωB97M-V": 3}}, "values": [{"quantity": "the energy of adding the first molecule", "eV": {"r²SCAN+rVV10": -1.4, "rev-vdW-DF2": -1.26, "optB88-vdW": -1.48, "HSE06-D3(BJ)": -1.44, "ωB97M-V": -1.42}, "agreement": "The slab's 5 methods with dispersion agree on the sign, and span 0.22 eV, or 16% of r²SCAN+rVV10's value."}, {"quantity": "the mean energy of adding a molecule, up to the full layer", "eV": {"r²SCAN+rVV10": -1.33, "rev-vdW-DF2": -1.18, "optB88-vdW": -1.43, "HSE06-D3(BJ)": -1.35, "ωB97M-V": -1.34, "r²SCAN+rVV10 in VASP": -1.33}, "agreement": "The slab's 5 methods with dispersion agree on the sign, and span 0.25 eV, or 19% of r²SCAN+rVV10's value."}], "structure": {"about": "The full layer as r²SCAN+rVV10 relaxed it, in Å, without the hydrogens on carbon. The vacuum lies along +z.", "cell_in_the_plane": [[10.36, 0.0], [-0.07, 10.7]], "molecules": ["Si 10.83 3.29 18.44; C 12.62 3.73 18.12; C 10.73 2.28 20.01; F 7.76 6.85 18.84; C 7.34 5.59 18.70; F 6.21 5.45 19.41; F 6.92 5.47 17.37; C 8.37 4.55 19.05; C 9.80 4.86 18.60", "Si 2.69 8.79 18.26; C 3.14 7.28 19.25; C 0.88 9.21 18.54; F 5.69 12.38 18.51; C 5.96 11.28 19.28; F 7.30 11.11 19.22; F 5.67 11.62 20.54; C 5.21 10.07 18.81; C 3.69 10.27 18.89"], "atoms_of_the_face_that_they_are_bonded_to": "Al 7.63 5.63 15.20; O 10.20 2.43 17.22; O 2.98 8.59 16.69"}, "run_times": ["search for a layer's packing with the learned potential PET-MAD and D3(BJ), 5 runs (130 to 206 atoms): 567 to 1,125 s each on 32 vCPUs (AMD EPYC).", "r²SCAN+rVV10 relaxation in our DFT code, with the learned potential PET-MAD choosing the steps, 4 runs (111 to 129 atoms): 16 to 379 s each on 16 vCPUs (AMD EPYC).", "r²SCAN+rVV10 single point in our DFT code, with a search for lower electronic states, 7 runs (111 to 183 atoms): 38 to 147 s each on 16 vCPUs (AMD EPYC, Intel Xeon).", "anneals by molecular dynamics, and relaxations with a learned potential, and not DFT, 4 runs (129 to 183 atoms): 102 to 175 s each on one shared H100.", "r²SCAN+rVV10 start of a relaxation in our DFT code, with the learned potential PET-MAD choosing the steps, 20 runs (129 to 183 atoms): 42 to 391 s each on 16 vCPUs (AMD EPYC, Intel Xeon).", "r²SCAN+rVV10 relaxation of a molecule in our DFT code, with the learned potential PET-MAD choosing the steps (28 atoms): 81 s on 16 vCPUs (Intel Xeon).", "r²SCAN+rVV10 single point of a molecule in our DFT code, with a search for lower electronic states (28 atoms): 42 s on 16 vCPUs (AMD EPYC).", "r²SCAN+rVV10 relaxation of a molecule in our DFT code, with the learned potential PET-MAD choosing the steps (10 atoms): 76 s on 8 vCPUs (Intel Xeon).", "r²SCAN+rVV10 single point of a molecule in our DFT code, with a search for lower electronic states (10 atoms): 69 s on 8 vCPUs (Intel Xeon).", "search for a layer's weakest molecule with the learned potential PET-MAD and D3(BJ) (149 atoms): 168 s on 16 vCPUs (AMD EPYC).", "rev-vdW-DF2 single point in our DFT code, with a search for lower electronic states, 5 runs (111 to 165 atoms): 40 to 113 s each on 16 vCPUs (AMD EPYC, Intel Xeon).", "optB88-vdW single point in our DFT code, with a search for lower electronic states, 5 runs (111 to 165 atoms): 88 to 149 s each on 16 vCPUs (Intel Xeon).", "HSE06-D3(BJ) single point in our DFT code, with a search for lower electronic states, 5 runs (111 to 165 atoms): 131 to 596 s each on 16 vCPUs (AMD EPYC, Intel Xeon).", "ωB97M-V single point in our DFT code, with a search for lower electronic states, 5 runs (111 to 165 atoms): 463 to 1,392 s each on 16 vCPUs (AMD EPYC, Intel Xeon).", "rev-vdW-DF2 single point of a molecule in our DFT code, with a search for lower electronic states (28 atoms): 109 s on 16 vCPUs (Intel Xeon).", "optB88-vdW single point of a molecule in our DFT code, with a search for lower electronic states (28 atoms): 103 s on 16 vCPUs (Intel Xeon).", "HSE06-D3(BJ) single point of a molecule in our DFT code, with a search for lower electronic states (28 atoms): 150 s on 16 vCPUs (Intel Xeon).", "ωB97M-V single point of a molecule in our DFT code, with a search for lower electronic states (28 atoms): 117 s on 16 vCPUs (AMD EPYC).", "rev-vdW-DF2 single point of a molecule in our DFT code, with a search for lower electronic states (10 atoms): 29 s on 8 vCPUs (Intel Xeon).", "optB88-vdW single point of a molecule in our DFT code, with a search for lower electronic states (10 atoms): 17 s on 8 vCPUs (AMD EPYC).", "HSE06-D3(BJ) single point of a molecule in our DFT code, with a search for lower electronic states (10 atoms): 37 s on 8 vCPUs (Intel Xeon).", "ωB97M-V single point of a molecule in our DFT code, with a search for lower electronic states (10 atoms): 92 s on 8 vCPUs (Intel Xeon)."]}